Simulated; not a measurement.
{"material": "amorphous Hf₀.₆B₀.₄O₁.₈ on InGaAs₂", "family": "amorphous insulators on silicon, germanium and other cubic channels", "design": {"channel": "InGaAs2", "host": "Hf", "guest": "B", "share": 0.4, "nitrogen": 0}, "what": "one cell of amorphous Hf₀.₆B₀.₄O₁.₈", "formula": "Hf24B16O72", "method": "Quenched from the melt with the learned potential PET-MAD, which also gave the vibrations, and relaxed with its cell in r²SCAN (our DFT code). The gap with vibrations is from one snapshot, so its difference from the gap at rest is noisy. A gap is at Γ. It passes over one filled level for every 20 anions, and up to as many empty ones that are spread over fewer than ten atoms. The optical permittivity is from r²SCAN in VASP.", "check_against_measurements": {"summary": "This method failed its check, against internal photoemission from one group on 12 channels and photoemission from seven groups on silicon. Between channels, a change in the insulator's conduction edge over the channel's valence edge was 0.68 eV off (root mean square), where 0.5 was allowed and predicting no change gives 0.70. A change of insulator was 0.69 eV off for electrons, against 0.64, and 0.87 for holes, against 0.92. Without silica, both were about twice as far off as predicting no change. Against internal photoemission, the conduction edges of insulators other than silica lay 0.5 eV too low on silicon, on average, and 0.5 eV too high on germanium. Barriers for holes were 0.7 eV too high on average, and Al₂O₃'s and HfO₂'s on silicon 0.9 to 2.3 eV too high. Nine of the alloy channels weren't compared, SiGe among them. The channel's gap, which the barrier for electrons subtracts, is unchecked, as are the density, the permittivity and the bonds.", "properties": {}}, "caveats": ["By our own rule, a cell is partly crystallised if its cations' strongest Bragg peak is over half a perfect crystal's. Glassy ones have 0.15 to 0.4 of it, and some lie between.", "The hybrid's gaps of these glasses can miss those of real films by about 2 eV either way. Silica's is 9.9 eV against a measured 8.9 (Afanas'ev and Stesmans, 2000)."], "quench_ps": 13.8, "partly_crystallised": false, "density_g_cm3": 6.002, "optical_permittivity_zz": 3.096, "gap_ev": {"r2scan": 4.913, "hse06": 6.032, "dielectric_dependent_pbe0": 7.499, "dielectric_dependent_pbe0_with_vibrations": 7.39}, "cations": {"B": {"anions_around": 2.938, "median_bond_angstrom": 1.372}, "Hf": {"anions_around": 6.25, "median_bond_angstrom": 2.112}}, "largest_force_left_ev_angstrom": 0.05, "structure_from_learned_potential": {"lattice_angstrom": [[11.594, 0.0, 0.0], [0.0, 11.594, 0.0], [0.0, 0.0, 11.594]], "sites_fractional": [["O", 0.2456, 0.7542, 0.5164], ["B", 0.1822, 0.48, 0.4885], ["B", 0.9948, 0.0441, 0.8963], ["B", 0.603, 0.7931, 0.3981], ["Hf", 0.497, 0.0002, 0.0646], ["O", 0.9188, 0.4478, 0.2121], ["O", 0.6618, 0.0091, 0.0894], ["O", 0.4594, 0.0307, 0.8947], ["Hf", 0.9751, 0.9661, 0.6501], ["O", 0.1008, 0.4007, 0.4499], ["O", 0.1823, 0.515, 0.5978], ["Hf", 0.3595, 0.7878, 0.9265], ["B", 0.2716, 0.2686, 0.8206], ["O", 0.1462, 0.998, 0.6482], ["O", 0.979, 0.2846, 0.5704], ["O", 0.2778, 0.6814, 0.7778], ["O", 0.2773, 0.9088, 0.8256], ["O", 0.9657, 0.0428, 0.486], ["O", 0.9618, 0.6476, 0.9788], ["B", 0.9224, 0.6211, 0.4525], ["Hf", 0.1833, 0.6991, 0.3745], ["Hf", 0.785, 0.5478, 0.2361], ["B", 0.6704, 0.3388, 0.9378], ["B", 0.4097, 0.0444, 0.3009], ["O", 0.2781, 0.73, 0.2139], ["O", 0.0233, 0.5913, 0.7932], ["Hf", 0.2676, 0.1038, 0.5815], ["O", 0.2059, 0.7327, 0.0008], ["O", 0.3623, 0.1234, 0.0777], ["B", 0.2718, 0.4801, 0.2884], ["O", 0.0263, 0.6503, 0.4009], ["Hf", 0.196, 0.5325, 0.7643], ["O", 0.6885, 0.0928, 0.4514], ["O", 0.737, 0.0041, 0.8566], ["O", 0.1824, 0.2502, 0.5591], ["O", 0.021, 0.7674, 0.1369], ["Hf", 0.8572, 0.1952, 0.4897], ["O", 0.6163, 0.9123, 0.6481], ["Hf", 0.9036, 0.7094, 0.699], ["O", 0.9942, 0.2209, 0.3377], ["Hf", 0.7324, 0.928, 0.5228], ["O", 0.7473, 0.2835, 0.8853], ["Hf", 0.1668, 0.8578, 0.1351], ["Hf", 0.2736, 0.0623, 0.9247], ["O", 0.9158, 0.9792, 0.957], ["O", 0.3567, 0.9411, 0.6183], ["O", 0.7352, 0.6786, 0.7385], ["O", 0.4995, 0.5818, 0.6583], ["Hf", 0.4851, 0.998, 0.7243], ["Hf", 0.5102, 0.4467, 0.1412], ["O", 0.7501, 0.2571, 0.617], ["O", 0.2698, 0.3782, 0.7793], ["O", 0.9534, 0.091, 0.7908], ["O", 0.6695, 0.4048, 0.2335], ["O", 0.3038, 0.9224, 0.0393], ["Hf", 0.4627, 0.7068, 0.1865], ["O", 0.4924, 0.8275, 0.0661], ["O", 0.6747, 0.8814, 0.358], ["O", 0.8677, 0.8366, 0.5698], ["O", 0.2552, 0.3604, 0.28], ["O", 0.876, 0.8654, 0.7938], ["O", 0.4881, 0.8085, 0.7959], ["O", 0.3796, 0.1524, 0.335], ["O", 0.5106, 0.7571, 0.3404], ["O", 0.6338, 0.7555, 0.5065], ["O", 0.5105, 0.0236, 0.2463], ["O", 0.1051, 0.0515, 0.9276], ["B", 0.9414, 0.6978, 0.0876], ["Hf", 0.2846, 0.275, 0.1147], ["Hf", 0.6995, 0.0368, 0.2508], ["O", 0.8379, 0.6721, 0.1342], ["O", 0.5992, 0.1355, 0.7214], ["O", 0.38, 0.5323, 0.2395], ["O", 0.2589, 0.5281, 0.4098], ["O", 0.7744, 0.3086, 0.3844], ["O", 0.134, 0.5267, 0.9447], ["B", 0.085, 0.3052, 0.5311], ["Hf", 0.5877, 0.2154, 0.5521], ["Hf", 0.2487, 0.58, 0.0764], ["Hf", 0.2279, 0.8305, 0.6722], ["O", 0.8251, 0.6066, 0.3867], ["O", 0.0565, 0.804, 0.6815], ["O", 0.529, 0.3697, 0.6301], ["O", 0.8655, 0.0124, 0.2746], ["O", 0.3382, 0.9502, 0.3148], ["O", 0.9185, 0.605, 0.5681], ["O", 0.3458, 0.4229, 0.0532], ["O", 0.1143, 0.2838, 0.1261], ["O", 0.1493, 0.8716, 0.3309], ["O", 0.4427, 0.126, 0.5805], ["B", 0.5146, 0.4751, 0.643], ["B", 0.7137, 0.303, 0.2842], ["B", 0.0369, 0.5914, 0.9127], ["Hf", 0.023, 0.0531, 0.3148], ["O", 0.6966, 0.2041, 0.226], ["O", 0.4561, 0.2954, 0.2104], ["O", 0.1145, 0.0159, 0.1743], ["O", 0.5969, 0.5962, 0.1741], ["O", 0.8148, 0.0504, 0.6271], ["O", 0.1668, 0.5319, 0.2272], ["B", 0.4554, 0.2464, 0.319], ["B", 0.836, 0.944, 0.8725], ["O", 0.2908, 0.1643, 0.7596], ["O", 0.5933, 0.3957, 0.9889], ["B", 0.2301, 0.9568, 0.3612], ["Hf", 0.7654, 0.1473, 0.7643], ["Hf", 0.5928, 0.7342, 0.6803], ["Hf", 0.0596, 0.3651, 0.2599], ["O", 0.2534, 0.2447, 0.935], ["O", 0.5218, 0.2827, 0.405], ["O", 0.4057, 0.6334, 0.0248], ["O", 0.1928, 0.0478, 0.4222]]}, "structure_after_r2scan": {"lattice_angstrom": [[11.459, 0.211, -0.055], [0.211, 11.652, 0.104], [-0.055, 0.104, 11.627]], "sites_fractional": [["O", 0.2442, 0.7529, 0.5153], ["B", 0.1786, 0.4808, 0.4902], ["B", 0.9925, 0.0362, 0.9018], ["B", 0.6135, 0.7988, 0.3964], ["Hf", 0.499, 0.9951, 0.0644], ["O", 0.9157, 0.449, 0.2125], ["O", 0.6646, 0.0093, 0.0882], ["O", 0.459, 0.0235, 0.8948], ["Hf", 0.9767, 0.9643, 0.6525], ["O", 0.0961, 0.4047, 0.4514], ["O", 0.178, 0.5156, 0.5989], ["Hf", 0.3636, 0.7855, 0.928], ["B", 0.2703, 0.2654, 0.8185], ["O", 0.1471, 0.9961, 0.6469], ["O", 0.9782, 0.2852, 0.5711], ["O", 0.2813, 0.6755, 0.777], ["O", 0.2736, 0.9051, 0.8279], ["O", 0.9629, 0.0419, 0.4856], ["O", 0.963, 0.649, 0.9832], ["B", 0.9177, 0.6237, 0.4528], ["Hf", 0.1793, 0.7003, 0.3744], ["Hf", 0.7797, 0.5512, 0.2352], ["B", 0.6719, 0.3386, 0.9394], ["B", 0.4097, 0.0435, 0.2971], ["O", 0.2772, 0.7317, 0.2139], ["O", 0.0223, 0.593, 0.7961], ["Hf", 0.2668, 0.1009, 0.5802], ["O", 0.2063, 0.7354, 0.9986], ["O", 0.3617, 0.1199, 0.0756], ["B", 0.2694, 0.48, 0.2903], ["O", 0.0214, 0.6565, 0.4031], ["Hf", 0.1971, 0.5316, 0.765], ["O", 0.6869, 0.0961, 0.4518], ["O", 0.7351, 0.0043, 0.8573], ["O", 0.1842, 0.2507, 0.5559], ["O", 0.0225, 0.7677, 0.1388], ["Hf", 0.8571, 0.1969, 0.4925], ["O", 0.6212, 0.9135, 0.6547], ["Hf", 0.9053, 0.7101, 0.6987], ["O", 0.9959, 0.2227, 0.3395], ["Hf", 0.7329, 0.9327, 0.5254], ["O", 0.7489, 0.2817, 0.887], ["Hf", 0.1648, 0.8617, 0.1313], ["Hf", 0.2717, 0.0595, 0.9244], ["O", 0.9159, 0.9681, 0.9587], ["O", 0.3609, 0.9385, 0.6221], ["O", 0.7388, 0.68, 0.7422], ["O", 0.5081, 0.5866, 0.646], ["Hf", 0.4883, 0.0005, 0.7253], ["Hf", 0.5078, 0.4479, 0.1395], ["O", 0.7458, 0.2571, 0.6173], ["O", 0.2715, 0.3749, 0.777], ["O", 0.9522, 0.0853, 0.7957], ["O", 0.6678, 0.4045, 0.2316], ["O", 0.3069, 0.9201, 0.0408], ["Hf", 0.4627, 0.7076, 0.1888], ["O", 0.4979, 0.8223, 0.0655], ["O", 0.6852, 0.8853, 0.3585], ["O", 0.8721, 0.8391, 0.5697], ["O", 0.2548, 0.3613, 0.2799], ["O", 0.8763, 0.8638, 0.7927], ["O", 0.4886, 0.8036, 0.797], ["O", 0.3762, 0.1518, 0.3276], ["O", 0.526, 0.7603, 0.3338], ["O", 0.6365, 0.7655, 0.5085], ["O", 0.5129, 0.0214, 0.2453], ["O", 0.1028, 0.0457, 0.9371], ["B", 0.9419, 0.6998, 0.0907], ["Hf", 0.2844, 0.2747, 0.1113], ["Hf", 0.7024, 0.038, 0.2486], ["O", 0.8383, 0.6758, 0.1382], ["O", 0.5948, 0.1403, 0.7228], ["O", 0.3787, 0.5299, 0.2413], ["O", 0.2566, 0.5261, 0.4118], ["O", 0.7696, 0.308, 0.3861], ["O", 0.1377, 0.5278, 0.9465], ["B", 0.0836, 0.3078, 0.5307], ["Hf", 0.5827, 0.2172, 0.5499], ["Hf", 0.2471, 0.5827, 0.0794], ["Hf", 0.2326, 0.8274, 0.6729], ["O", 0.8207, 0.6064, 0.3859], ["O", 0.0608, 0.8025, 0.6844], ["O", 0.5197, 0.3736, 0.6213], ["O", 0.8703, 0.0123, 0.2696], ["O", 0.3406, 0.9494, 0.3118], ["O", 0.9149, 0.607, 0.5684], ["O", 0.3414, 0.4235, 0.0521], ["O", 0.1133, 0.2851, 0.1278], ["O", 0.1499, 0.8741, 0.33], ["O", 0.4425, 0.1224, 0.5776], ["B", 0.5148, 0.4798, 0.6313], ["B", 0.7125, 0.3029, 0.2834], ["B", 0.0377, 0.5933, 0.9154], ["Hf", 0.0243, 0.0553, 0.3154], ["O", 0.6983, 0.2047, 0.2263], ["O", 0.4559, 0.2931, 0.2043], ["O", 0.117, 0.0204, 0.1758], ["O", 0.597, 0.5942, 0.1733], ["O", 0.814, 0.0518, 0.6295], ["O", 0.1635, 0.5364, 0.2291], ["B", 0.4501, 0.246, 0.314], ["B", 0.8348, 0.9397, 0.8727], ["O", 0.2899, 0.161, 0.7592], ["O", 0.5934, 0.3972, 0.9881], ["B", 0.2322, 0.9552, 0.3592], ["Hf", 0.7629, 0.1478, 0.7655], ["Hf", 0.595, 0.7366, 0.6802], ["Hf", 0.0595, 0.365, 0.2614], ["O", 0.2493, 0.2426, 0.9326], ["O", 0.5118, 0.2831, 0.4023], ["O", 0.408, 0.6294, 0.0305], ["O", 0.1952, 0.0444, 0.4229]]}, "run_times": ["r²SCAN and HSE06 on the channel's crystal in our DFT code (8 atoms): 279 s on 16 vCPUs (AMD EPYC).", "melt, quench and vibrations of the glass with PET-MAD, 6 runs (112 atoms): 1,293 to 2,456 s each on 4 vCPUs (AMD EPYC, Intel Xeon).", "r²SCAN relaxation of the glass in our DFT code, 6 runs (112 atoms): 254 to 1,064 s each on 16 vCPUs (AMD EPYC, Intel Xeon).", "levels of the glass in our DFT code, once with HSE06 and twice with dielectric-dependent PBE0, 6 runs (112 atoms): 406 to 943 s each on 16 vCPUs (AMD EPYC, Intel Xeon).", "melt and quench of the insulator on the channel with PET-MAD, 10 runs (254 atoms): 772 to 2,108 s each on 16 vCPUs (AMD EPYC, Intel Xeon).", "r²SCAN relaxation of the stack in our DFT code, 10 runs (254 atoms): 382 to 795 s each on 16 vCPUs (Intel Xeon)."]}